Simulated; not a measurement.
{"formula": "Al2O3", "space_group": "R-3c", "property": "the electronic and static permittivities, Born charges and optical vibrations at Γ", "method": {"name": "the dielectric response, starting from the crystal as relaxed in PBE", "program": "our DFT code", "run_in": "PBE", "as_run": ["Our DFT code calculated the response to a field and the vibrations at Γ by perturbation theory in PBE, for the relaxed crystal."], "by_quantity": ["birefringence: PBE, of the electrons alone, at long wavelengths; in size", "refractive index: PBE, of the electrons alone, at long wavelengths"], "in_general": "Perturbation theory gives the electronic permittivity and, except in most magnets, the Born charges. Where it can't take the ground state's functional, another stands in. Harmonic vibrations give the ions' part. Against measurements, r²SCAN's electronic permittivity was typically 5% off (HSE06's 2%), at worst 31% high or 66% low, and the top frequency 3%. Across 120 crystals, r²SCAN's static permittivity was typically 4% off below 20, and 21% above. Our DFT code gives the electrons' response and force constants. A repeat uses VASP. Our own scripts take slopes where runs give only forces or Berry phases, impose symmetry and sum rules, find the modes, and apply Gonze and Lee's formulas."}, "notes": ["Our DFT code calculated the response to a field and the vibrations at Γ by perturbation theory in PBE, for the relaxed crystal."], "structure": {"cell": {"a": 4.809, "c": 13.124}, "sites": [["Al", "12c", 0, 0, 0.1479], ["O", "18e", 0.3061, 0, 0.25]], "relaxed_in": "PBE", "starting_structure": "a measured one from the Crystallography Open Database"}, "values": {"electronic_permittivity": 3.27, "static_permittivity": 11.0, "refractive_index": 1.81, "birefringence": 0.009, "lowest_optical_vibration_at_Γ_in_cm⁻¹": 285, "highest_vibration_at_Γ_without_the_longitudinal_shift_in_cm⁻¹": 718, "highest_vibration_at_Γ_with_the_longitudinal_shift_in_cm⁻¹": 862}, "notes_on_the_results": {"notes": ["Electronic permittivity ε∞, with the ions held: 3.29 in the plane of a and b and 3.25 along c, with a mean of 3.27. Well below the gap and above the vibrations, the mean gives a refractive index of 1.810, and the birefringence is 0.009, with the lower index for a field along c.", "Born charges in e, as means over directions: Al +2.99, O −1.99 (principal values −2.27, −2.10 and −1.61).", "Static permittivity, with the ions free and the cell held: 10.2 in the plane of a and b and 12.5 along c, with a mean of 11.0. Of the 7.68 that the ions add to the mean, 2.49 comes from the vibration at 374 cm⁻¹ (kinetic energy 63% O and 37% Al), 2.27 from that at 536 cm⁻¹ (72% O and 28% Al) and 2.07 from that at 414 cm⁻¹ (60% O and 40% Al). The lowest vibration that adds 0.1 or more is at 363 cm⁻¹ (74% Al and 26% O), and adds 0.14. The polar vibrations' mean frequency, weighted by what each adds and taken over inverse squares, is 432 cm⁻¹.", "Optical vibrations at Γ, without the longitudinal shift, run from 285 to 718 cm⁻¹, and number 27. The lowest one's kinetic energy is 98% Al, and the highest one's 99% O. With the field that a long polar wave brings, the highest frequency in any direction is 862 cm⁻¹, and that vibration's kinetic energy is 54% O and 46% Al."]}, "run_times": {"this_calculation": ["Our DFT code, PBE DFPT Γ-point phonons, permittivity and Born charges with their ground state (10 atoms, 100 k-points, 144-point k-mesh for the field's response in a reduced basis): 2.7 min on 4 vCPUs (Intel Xeon)."]}}